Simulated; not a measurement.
{"capacitor": "A film of wurtzite Ga₀.₆₇Sc₀.₃₃N (0001), 8 cation planes thick, at the polar bulk's lattice, between Cu(111) electrodes", "model": "It's a periodic stack at 0 K, which starts as one domain with abrupt, coherent interfaces, though the search may move their outermost anions. One slab of the electrode joins the film's top to the next image's bottom, which shorts the capacitor. The cell's area is 85.2 Å², each plane has 9 of the film's cations, and the electrodes are strained onto it. The alloy is one ordered arrangement, with the same composition in every layer, and its rarer cations in zigzag chains of neighbours across the film, so its gap can differ from a random alloy's. Unless a change is named, the film starts stoichiometric, in whole bilayers. Polarisation is counted from the flat, layered form's, so it points to the metal-polar face.", "method": "Plane-wave PAW DFT in VASP 6.6.1 at 520 eV, with 2 irreducible k-points, Gaussian smearing of 0.15 eV and no spin. For each face the learned potential PET-MAD proposed structures, from a basin-hopping search of the registry and the outermost atoms' places, at one orientation of the electrode. Where it found several low ones, they were ranked by three DFT steps each, in a film of 6 cation planes whose middle was held as in the bulk. The whole stack's atoms and its third cell vector were then relaxed in r²SCAN+rVV10, with PET-MAD proposing the steps. Every other method is a single point on that structure. A barrier is the distance from the Fermi level to the film's band edge, extrapolated to its outermost cations along the straight line of the electrostatic potential at its middle's atoms, whose slope is the field. In a polar (001) fluorite that line is fitted with a tail from each face, which falls to 31% a plane, so its field is the one that the middle would have without the faces' distortions. r²SCAN+rVV10's edges are those of a crystal that repeats the film's middle, on a Γ-centred mesh and without spin–orbit coupling. Each other method's edges are those, moved by its difference from r²SCAN+rVV10 in the bulk. r²SCAN+rVV10, PBEsol, LDA and RPBE, whose gaps are too small, are each self-consistent in the whole stack. The values with HSE06's edges keep r²SCAN+rVV10's potential and Fermi level in the stack. The polarisation is the Berry phase of the crystal that repeats the middle, and the displacement field adds the electrons' response to the film's field, by PBEsol's optical permittivity. A layer's offset is null where it lacks a fifth or more of the bulk's anions. A contact is a pair within 1.2 times the sum of its covalent radii, and isn't a bond where anions lie between two metals.", "known_errors": "These ideal interfaces miss our marks against measured ones, which are rough, oxidised and full of defects. Our 52 barriers with HSE06's edges are a mean of 0.6 eV (28%) off, counting three that we couldn't calculate as wholly wrong, and their changes between electrodes 0.47 eV (94%), with 71% of signs right. In GaN the Fermi level always came out too near the valence band, by up to 1.2 eV. In our own tests, HSE06 in the whole stack differed from its edges alone by a mean of 0.15 eV, and by up to 0.7 (25%). An electrode twice as thick moved two stacks' barriers by up to 0.07 eV (3%), and Quantum ESPRESSO matched VASP's PBEsol barriers to a mean of 0.01 eV (under 1%). The barriers' changes on switching also miss our mark. Eight are a mean of 0.7 eV (130%) from measured ones, which is worse than guessing no change. SrRuO₃'s screening length on BaTiO₃ is 2.1 and 3.4 times two measured ones. An electrode twice as thick moved two stacks' changes by 0.05 eV (14 and 10%). Faces of nearly the same energy can have very different barriers, and the search can miss a lower one. Between HfO₂, Hf₀.₅Zr₀.₅O₂ and ZrO₂ on one electrode, beyond the usual shift between those films, 30% of the barriers differed by over 0.25 eV (14% of their mean), and the worst by 2.5 eV, which can reverse the change on switching. So such a difference may come from the face that was found, and not from the film or electrode.", "numerical_checks": "The relaxation took 14 DFT points, and left a largest force of 0.024 eV/Å. A single point with spin ended with no moment over 0.05 µB. A finer k-mesh moves PBEsol's barriers by up to 0.056 eV (1.8% of its gap), and the voltage across the film from 0.009 to 0.024 V.", "the_film's_bulk": {"lattice": "stress-free", "atoms_in_its_cell": 12, "that_cell's_r²SCAN+rVV10_edges_A": [5.725, 5.725, 5.174], "angles_deg": [90.0, 90.0, 120.0], "gaps_eV": {"r²SCAN+rVV10": 3.49, "PBEsol": 3.05, "LDA": 3.09, "RPBE": 3.19, "HSE06": 4.32}, "the_polar_phase's_r²SCAN+rVV10_polarisation_across_the_film_uC_per_cm2": 114.9, "its_PBEsol_optical_permittivity": 6.32}, "the_electrodes": {"crystal": "fcc Cu", "face": "Cu(111)", "r²SCAN+rVV10_bulk_a_b_c_A": [3.569, 3.569, 3.569], "principal_strains_to_fit_the_film_percent": [-1.8, -1.8], "atomic_planes": 5, "atoms_in_its_first_plane": {"Cu": 16}}, "on_switching": {"about": "The downward state is the upward one inverted. Each polarity has its own lowest interfaces, so these include any change in their bonding or registry, which a real electrode may not follow. The effective screening length is ε₀ times the barrier's change over the displacement field's, and is negative where that bonding outweighs the imperfect screening.", "either_electrode": {"electron_barrier_with_the_polarisation_pointing_away_less_towards_it_eV": {"r²SCAN+rVV10": -0.03, "PBEsol": -0.01, "LDA": 0.01, "RPBE": -0.02, "the_methods_agree_in_sign": "too close to tell", "PBEsol_on_a_finer_k-mesh": -0.02}, "r²SCAN+rVV10_effective_screening_length_A": -0.001}}, "polarised_upwards": {"outcome": "It stays polar, with 100% of the bulk's polarisation across its middle.", "between_the_outermost_cation_planes_A": 18.16, "barriers_at_the_bottom_and_top_eV": {"HSE06's edges on r²SCAN+rVV10's line-up": {"for_electrons": [2.16, 2.19], "for_holes": [2.16, 2.13]}, "r²SCAN+rVV10": {"for_electrons": [1.83, 1.86], "for_holes": [1.65, 1.62]}, "PBEsol": {"for_electrons": [1.55, 1.56], "for_holes": [1.49, 1.48]}, "LDA": {"for_electrons": [1.62, 1.6], "for_holes": [1.47, 1.49]}, "RPBE": {"for_electrons": [1.64, 1.66], "for_holes": [1.54, 1.52]}, "PBEsol_on_a_finer_k-mesh": {"for_electrons": [1.5, 1.52], "for_holes": [1.54, 1.52]}}, "upward_field_in_the_film_MV_per_cm": {"r²SCAN+rVV10": 0.1, "PBEsol": 0.0, "LDA": -0.1, "RPBE": 0.1}, "r²SCAN+rVV10_in_the_middle": {"upward_polarisation_of_its_structure_at_no_field_uC_per_cm2": 114.9, "upward_displacement_field_uC_per_cm2": 115.0, "strain_across_the_film_percent": 0.1}, "r²SCAN+rVV10_cation_planes_from_the_bottom": {"height_A": [0.0, 2.59, 5.17, 7.76, 10.35, 12.94, 15.52, 18.16], "cations'_offset_above_their_layer's_anions_A": [0.6, 0.58, 0.58, 0.58, 0.58, 0.58, 0.57, 0.64], "that_offset_in_the_bulk_A": [0.58, 0.58, 0.58, 0.58, 0.58, 0.58, 0.58, 0.58], "states_at_the_Fermi_level_per_eV_and_cation": [0.027, 0.0048, 0.00056, 0.00014, 0.00047, 0.0033, 0.023, 0.092], "cations'_mean_Bader_charge_e": [1.67, 1.69, 1.7, 1.7, 1.7, 1.69, 1.69, 1.48]}, "r²SCAN+rVV10_interfaces": {"bottom": {"outermost_cations_to_the_electrode's_first_plane_A": 2.53, "that_plane's_buckling_A": 0.38, "outermost_non-metals'_heights_beyond_those_cations_A": {"N": [0.37, 0.39, 0.49, 0.52, 0.6, 0.66, 0.74, 0.77, 0.82]}, "contacts_from_the_film_to_the_electrode": [{"pair": "N–Cu", "per_nm2": 16.4, "shortest_and_mean_A": [1.94, 2.15]}, {"pair": "Ga–Cu", "per_nm2": 12.9, "shortest_and_mean_A": [2.67, 2.84]}, {"pair": "Sc–Cu", "per_nm2": 15.3, "shortest_and_mean_A": [2.72, 3.12]}], "Bader_charge_of_the_electrode's_nearer_half_e_per_nm2": 2.85, "outermost_non-metals'_mean_Bader_charges_e": {"N": -1.56}, "search": "Of 192 structures relaxed on PET-MAD, no other was distinct and low enough to try in DFT."}, "top": {"outermost_cations_to_the_electrode's_first_plane_A": 2.39, "that_plane's_buckling_A": 0.38, "outermost_non-metals'_heights_beyond_those_cations_A": {"N": [-0.65, -0.65, -0.65, -0.64, -0.64, -0.64, -0.63, -0.63, -0.62]}, "contacts_from_the_film_to_the_electrode": [{"pair": "Ga–Cu", "per_nm2": 16.4, "shortest_and_mean_A": [2.47, 2.68]}, {"pair": "Sc–Cu", "per_nm2": 16.4, "shortest_and_mean_A": [2.67, 3.14]}], "Bader_charge_of_the_electrode's_nearer_half_e_per_nm2": -2.21, "outermost_non-metals'_mean_Bader_charges_e": {"N": -1.64}, "search": "PET-MAD relaxed 192 structures, and DFT tried 2. In J/m² over the chosen one they had 0.00, 0.15 in r²SCAN+rVV10, roughly, and 0.00, 0.18 on PET-MAD."}}, "r²SCAN+rVV10_structure": {"formula": "Ga48N72Sc24Cu80", "cell_A": [[0.0, 9.916, 0.0], [-8.587, 4.958, 0.0], [2.964, 1.833, 31.437]], "only_these_atoms_are_printed": "those from 0.7 Å inside the outermost cations' planes to 3.7 Å outside", "atoms_x_y_z_A": "Cu -8.50 14.18 -2.73; Cu -8.46 11.74 -2.71; Cu -6.37 12.94 -2.64; Cu -6.36 10.55 -2.60; Cu -2.01 10.50 -2.56; Cu -2.00 3.02 -2.55; Cu -8.49 9.28 -2.55; Cu -4.18 11.77 -2.54; Cu -1.96 5.48 -2.53; Cu -4.17 4.23 -2.53; Cu -8.51 6.75 -2.52; Cu -1.96 8.01 -2.49; Cu -6.37 8.05 -2.42; Cu -4.14 6.72 -2.42; Cu -6.40 5.43 -2.37; Cu -4.16 9.33 -2.35; N -6.87 11.63 -0.82; N -1.17 1.76 -0.77; N -4.03 3.14 -0.74; N -1.13 8.17 -0.66; N -0.99 4.94 -0.60; N -6.85 8.13 -0.52; N -3.98 6.64 -0.49; N -6.72 4.94 -0.39; N -3.87 9.84 -0.37; Ga -0.11 6.62 -0.05; Sc -0.18 9.93 -0.04; Ga -5.85 13.15 -0.02; Ga -2.99 11.55 -0.02; Ga -0.13 3.26 -0.01; Sc -3.03 4.88 -0.01; Sc -5.91 9.89 0.00; Ga -2.95 8.18 0.06; Ga -5.82 6.61 0.10; N -2.91 1.71 17.51; N -0.06 3.17 17.51; N -2.91 8.14 17.51; N -5.78 13.08 17.52; N -3.10 4.92 17.52; N -0.06 6.67 17.52; N -5.79 6.68 17.53; N -5.94 9.88 17.53; N -0.19 9.88 17.54; Sc -1.08 4.92 18.05; Sc -3.92 9.88 18.07; Sc -6.77 4.92 18.12; Ga -3.92 3.25 18.19; Ga -6.81 8.23 18.19; Ga -3.92 6.59 18.19; Ga -6.80 11.53 18.19; Ga -1.06 1.61 18.22; Ga -1.06 8.24 18.23; Cu -6.22 9.87 20.36; Cu -8.36 8.62 20.46; Cu -8.36 11.12 20.46; Cu -1.94 2.44 20.51; Cu -1.94 7.39 20.51; Cu -6.22 12.36 20.52; Cu -6.22 7.39 20.52; Cu -1.93 9.87 20.52; Cu -8.39 6.16 20.53; Cu -8.39 13.59 20.54; Cu -4.07 11.11 20.62; Cu -4.08 3.68 20.62; Cu -4.08 6.15 20.62; Cu -4.07 8.62 20.62; Cu -1.92 4.91 20.66; Cu -6.24 4.92 20.73"}}, "run_times": ["r²SCAN+rVV10 relaxation of the film's bulk crystal in VASP (12 atoms): 2,626 s on 32 vCPUs (AMD EPYC).", "r²SCAN+rVV10, PBEsol, LDA, RPBE, TASK band edges of the film's bulk crystal in VASP (12 atoms): 239 s on 32 vCPUs (AMD EPYC).", "HSE06 band edges of the film's bulk crystal in VASP (12 atoms): 3,749 s on 32 vCPUs (AMD EPYC).", "r²SCAN+rVV10 Berry phases and PBEsol optical permittivity of the film's bulk crystal in VASP (12 atoms): 886 s on 32 vCPUs (AMD EPYC).", "r²SCAN+rVV10 relaxation of an electrode's bulk crystal in VASP (4 atoms): 247 s on 16 vCPUs (AMD EPYC).", "search for an interface's structure with the learned potential PET-MAD, 2 runs (152 atoms): 797 to 828 s each on 32 vCPUs (AMD EPYC, Intel Xeon).", "first relaxation of a capacitor with the learned potential PET-MAD, 3 runs (188 to 224 atoms): 20 to 25 s each on 8 vCPUs (AMD EPYC, Intel Xeon).", "r²SCAN+rVV10 relaxation of a capacitor in VASP, with steps from PET-MAD, 5 runs (188 to 224 atoms): 3,572 to 12,813 s each on 32 vCPUs (AMD EPYC, Intel Xeon).", "r²SCAN+rVV10 single point of a capacitor in VASP, with Bader charges by critic2 (224 atoms): 3,825 s on 32 vCPUs (AMD EPYC).", "PBEsol, LDA, RPBE single points of a capacitor in VASP (224 atoms): 3,598 s on 32 vCPUs (AMD EPYC).", "PBEsol single point of a capacitor in VASP (224 atoms): 2,728 s on 32 vCPUs (Intel Xeon).", "r²SCAN+rVV10 single point of a capacitor with spin in VASP (224 atoms): 5,130 s on 32 vCPUs (AMD EPYC).", "r²SCAN+rVV10 band edges and Berry phase of a crystal that repeats the film's middle in VASP (12 atoms): 112 s on 32 vCPUs (AMD EPYC)."]}